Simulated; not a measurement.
{"formula": "NbRuGa", "space_group": "P6_3/mmc", "property": "electric field gradients and quadrupole couplings", "method": {"name": "r²SCAN", "program": "dft", "known_error": "In our tests on 74 crystals, 83 quadrupole couplings of various elements lay typically 10% from the measured ones, and within 25% four times in five, though small ones can be far off."}, "notes": ["The gradients are for atoms at rest. Vzz is the tensor's principal value of largest size. A coupling is the size of eQVzz/h, for the isotope's tabulated quadrupole moment Q (Stone, IAEA, INDC(NDS)-0833, 2021)."], "caution": "Some of these results are doubtful; see the notes after them.", "structure": {"cell": {"a": 4.425, "c": 5.343}, "sites": [["Nb", "2a", 0, 0, 0], ["Ru", "2c", "1/3", "2/3", 0.25], ["Ga", "2d", "1/3", "2/3", 0.75]], "relaxed_in": "r²SCAN", "starting_structure": "a calculated one from the Alexandria database"}, "values": {"sites": {"Nb": {"Vzz_1e21_V_per_m2": 1.66, "asymmetry": 0.0, "isotope": "93Nb", "quadrupole_coupling_size_MHz": 12.9, "highest_NQR_line_MHz": 2.15}, "Ru": {"Vzz_1e21_V_per_m2": 3.66, "asymmetry": 0.0, "isotope": "101Ru", "quadrupole_coupling_size_MHz": 40.7, "highest_NQR_line_MHz": 12.2}, "Ga": {"Vzz_1e21_V_per_m2": 3.11, "asymmetry": 0.0, "Vzz_axis": "along c (towards a neighbouring Ru)", "isotope": "69Ga", "quadrupole_coupling_size_MHz": 12.9, "highest_NQR_line_MHz": 6.44}}}, "ground_state": {"method": "r²SCAN", "program": "dft", "energy_above_hull_meV_per_atom": 128, "magnetic_order": "none"}, "notes_on_the_results": {"notes": ["By Löwdin's projections, Ga's p orbital along the axis of Vzz holds 0.77 electrons, and the two across it 0.82 each on average. These counts move charge from anions to cations, so they compare only between sites with like neighbours, and to about 0.03 electron. In our tests an imbalance of under 0.2 electron followed the gradient poorly.", "At Nb and Ru, a coarser mesh of k-points may change the gradient by up to a quarter, or by 0.04 × 10²¹ V/m² where it is small."]}, "run_times": {"this_property": ["r²SCAN single point with electric field gradients, 2 runs (6 atoms): 17 s (2,700 k-points) and 35 s (5,415 k-points) on 4 vCPUs (Intel Xeon).", "r²SCAN single point (6 atoms, 1,089 k-points): 24 s on 4 vCPUs (Intel Xeon).", "Together these used 5.1 vCPU-minutes."]}}